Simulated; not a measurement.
{"formula": "Nb2Co3Si", "space_group": "P6_3/mmc", "property": "phonon-limited electrical resistivity", "method": {"name": "An attempt at harmonic phonons and their coupling to each spin's electrons by linear response in PBEsol, without spin–orbit coupling", "program": "dft", "known_error": "It leaves out magnons and disorder of the spins, and in our tests it gave 0.24 to 0.79 times the measured resistivities of seven magnets that are ordered at 300 K, and Fe's current a polarisation of 21%, against 77% measured in a film (arXiv:2412.20531)."}, "notes": ["It's in PBEsol since we don't run r²SCAN's linear response on magnets.", "The remaining notes are on the crystal's structure and ground state.", "r²SCAN puts the magnetic metals Cr, Fe and Co too low in energy beside many of their compounds, so one that has been made can seem unstable, most of all where that element is among its competing phases."], "caution": "The crystal's structure or ground state is in some doubt; see the notes after the results.", "values": {"resistivity_300K_microohm_cm": null}, "structure": {"cell": {"a": 4.823, "c": 7.507}, "sites": [["Nb", "4f", "1/3", "2/3", 0.0602], ["Co", "6h", 0.8305, 0.661, 0.25], ["Si", "2a", 0, 0, 0]], "relaxed_in": "r²SCAN", "starting_structure": "a calculated one from the Materials Project"}, "ground_state": {"method": "r²SCAN", "program": "dft", "energy_above_hull_meV_per_atom": 32, "magnetic_order": "antiferromagnetic", "kind_of_order_is_decided_in_this_method": false}, "notes_on_the_results": {"notes": ["No value is given. PBEsol loses its moments, so the response would be of another state than the ground state's. Either state may be the real one.", "The remaining notes are on the crystal's structure and ground state.", "The magnetic order is undecided, since the lowest states are too close to rank with confidence. DFT often gives a metal weak moments that the real one lacks, so this one's may not be real."]}, "run_times": {"this_property": ["PBEsol single point, 3 runs (24 atoms): from 21 s (45 k-points, spin-polarised) to 1.7 min (300 k-points, spin-polarised) on 4 vCPUs (Intel Xeon), summing to 2.9 min.", "PBEsol relaxation (24 atoms, 144 k-points, 6 steps): 45 s on 4 vCPUs (Intel Xeon 6975P-C).", "Together these used 15 vCPU-minutes."]}}